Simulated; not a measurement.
{"formula": "Ca2AlRhO6", "space_group": "P2_1/c", "property": "Bader charges", "method": {"name": "r²SCAN, with Bader's analysis of the density", "program": "our DFT code", "known_error": "In our tests on over 100 crystals, our DFT code's and VASP's mean charges of an element differed by 0.01 e in the median, and by about 0.3 e at most, in perchlorates, where our DFT code's match a calculation with all the electrons."}, "notes": ["A Bader charge is not an oxidation state: in a salt it's usually smaller, and in an alloy it also counts how the atoms share the space.", "Our own script averages the atoms' charges, and gives any maximum of the density on a bond between two like atoms of a non-metal or metalloid to those atoms.", "Electrons between the atoms, as in an electride, count as an atom's unless the density has a maximum there.", "The remaining notes are on the crystal's structure and ground state.", "Without a U, r²SCAN can turn an insulating oxide or halide with moments into a metal.", "r²SCAN can give a metal moments that are too large, or that the real one lacks, and can choose the wrong order."], "caution": "The crystal's structure or ground state is in some doubt; see the notes after the results.", "structure": {"cell": {"a": 5.297, "b": 5.363, "c": 9.189, "beta": 125.19}, "sites": [["Ca", "4e", 0.2577, 0.0426, 0.749], ["Al", "2a", 0, 0, 0], ["Rh", "2d", 0.5, 0, 0.5], ["O", "4e", 0.1712, 0.0147, 0.2457], ["O", "4e", 0.2431, 0.7139, 0.0387], ["O", "4e", 0.3262, 0.2059, 0.0389]], "relaxed_in": "r²SCAN", "starting_structure": "a calculated one from the Alexandria database"}, "values": {"mean_charges_e": {"Ca": 1.6, "Al": 2.6, "Rh": 1.8, "O": -1.27}, "mean_basin_volumes_Å3": {"Ca": 11.0, "Al": 3.1, "Rh": 9.9, "O": 11.9}}, "ground_state": {"method": "r²SCAN", "program": "our DFT code", "energy_above_hull_meV_per_atom": 24, "magnetic_order": "ferromagnetic"}, "notes_on_the_results": {"notes": ["The remaining notes are on the crystal's structure and ground state.", "The ground state leaves out spin–orbit coupling, which is strong on Rh, and can change or remove the moments, and with them the order and any gap."]}, "run_times": {"this_property": ["Our DFT code, r²SCAN single point with Bader charges (20 atoms, 480 k-points, spin-polarised): 73 s on 16 vCPUs (AMD EPYC)."]}}